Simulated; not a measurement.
{"formula": "C13H15N5O2S", "space_group": "P-1", "property": "Bader charges", "method": {"name": "r²SCAN+rVV10, with Bader's analysis of the density", "program": "our DFT code", "known_error": "In our tests on over 100 crystals, our DFT code's and VASP's mean charges of an element differed by 0.01 e in the median, and by about 0.3 e at most, in perchlorates, where our DFT code's match a calculation with all the electrons."}, "notes": ["Sites are numbered by element in the order of the structure's list, and are given only where an element's atoms differ by 0.05 e or more.", "A Bader charge is not an oxidation state: in a salt it's usually smaller, and in an alloy it also counts how the atoms share the space.", "Our own script averages the atoms' charges, and gives any maximum of the density on a bond between two like atoms of a non-metal or metalloid to those atoms.", "The remaining notes are on the crystal's structure and ground state.", "In a crystal of molecules, the gap in r²SCAN+rVV10 was typically 35 to 45% narrower than by G₀W₀ in our tests."], "values": {"mean_charges_e": {"C": 0.45, "H": 0.14, "O": -1.2, "N": -1.1, "S": 0.06}, "charges_of_unlike_sites_e": {"C1": 1.64, "C2": -0.01, "C3": -0.01, "C4": 1.05, "C5": 0.73, "C6": -0.02, "C7": 0.44, "C8": -0.03, "C9": -0.01, "C10": -0.04, "C11": 2.15, "C12": -0.04, "C13": -0.03, "H1": 0.04, "H2": 0.52, "H3": 0.03, "H4": 0.03, "H5": 0.03, "H6": 0.53, "H7": 0.04, "H8": 0.01, "H9": 0.04, "H10": 0.05, "H11": 0.05, "H12": 0.04, "H13": 0.05, "H14": 0.08, "H15": 0.49, "O1": -1.25, "O2": -1.15, "N1": -0.88, "N2": -1.23, "N3": -1.37, "N4": -0.74, "N5": -1.29}, "mean_basin_volumes_Å3": {"C": 8.6, "H": 5.9, "O": 15.5, "N": 14.3, "S": 31.1}}, "structure": {"cell": {"a": 6.741, "b": 8.66, "c": 12.152, "alpha": 90.67, "beta": 100.37, "gamma": 101.92}, "sites": [["C", "2i", 0.0059, 0.2364, 0.1467], ["C", "2i", 0.1523, 0.1808, 0.5738], ["C", "2i", 0.1615, 0.5787, 0.3657], ["C", "2i", 0.2171, 0.636, 0.8295], ["C", "2i", 0.2675, 0.0965, 0.1039], ["C", "2i", 0.3226, 0.5228, 0.315], ["C", "2i", 0.3287, 0.0971, 0.5861], ["C", "2i", 0.3648, 0.5739, 0.2115], ["C", "2i", 0.3733, 0.5803, 0.7806], ["C", "2i", 0.4142, 0.6322, 0.6769], ["C", "2i", 0.4385, 0.98, 0.2691], ["C", "2i", 0.435, 0.418, 0.3694], ["C", "2i", 0.4867, 0.4772, 0.8363], ["H", "2i", 0.0268, 0.1161, 0.6116], ["H", "2i", 0.0734, 0.3634, 0.0033], ["H", "2i", 0.0589, 0.6286, 0.3029], ["H", "2i", 0.0682, 0.4824, 0.4032], ["H", "2i", 0.0931, 0.19, 0.4847], ["H", "2i", 0.1611, 0.0988, 0.248], ["H", "2i", 0.2032, 0.2997, 0.6132], ["H", "2i", 0.2311, 0.6708, 0.4319], ["H", "2i", 0.2767, 0.6525, 0.166], ["H", "2i", 0.2851, 0.9797, 0.5442], ["H", "2i", 0.3276, 0.7134, 0.634], ["H", "2i", 0.4026, 0.3752, 0.4492], ["H", "2i", 0.4602, 0.1631, 0.5538], ["H", "2i", 0.4592, 0.4372, 0.9173], ["H", "2i", 0.5038, 0.9797, 0.1103], ["O", "2i", 0.3299, 0.0037, 0.3354], ["O", "2i", 0.3934, 0.0782, 0.705], ["N", "2i", 0.0165, 0.6672, 0.9381], ["N", "2i", 0.1196, 0.7491, 0.7835], ["N", "2i", 0.1442, 0.1399, 0.1687], ["N", "2i", 0.1571, 0.5809, 0.9226], ["N", "2i", 0.4033, 0.0097, 0.1567], ["S", "2i", 0.2674, 0.1404, 0.9707]], "relaxed_in": "r²SCAN+rVV10", "starting_structure": "a measured one from the Crystallography Open Database"}, "ground_state": {"method": "r²SCAN+rVV10", "program": "our DFT code", "energy_above_hull_meV_per_atom": 183, "magnetic_order": "none"}, "run_times": {"this_property": ["Our DFT code, r²SCAN+rVV10 single point with Bader charges (72 atoms, 72 k-points): 41 s on 16 vCPUs (AMD EPYC)."]}}